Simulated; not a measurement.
{"formula": "CePd2Ge2", "space_group": "I4/mmm", "property": "Bader charges", "method": {"name": "r²SCAN, with Bader's analysis of the density", "program": "our DFT code", "known_error": "In our tests on over 100 crystals, our DFT code's and VASP's mean charges of an element differed by 0.01 e in the median, and by about 0.3 e at most, in perchlorates, where our DFT code's match a calculation with all the electrons."}, "notes": ["A Bader charge is not an oxidation state: in a salt it's usually smaller, and in an alloy it also counts how the atoms share the space.", "Our own script averages the atoms' charges, and gives any maximum of the density on a bond between two like atoms of a non-metal or metalloid to those atoms.", "Electrons between the atoms, as in an electride, count as an atom's unless the density has a maximum there.", "The remaining notes are on the crystal's structure and ground state.", "r²SCAN leaves the 4f electron of trivalent Ce at the Fermi level, which can make an insulator a metal. A partly filled 4f shell has several states in r²SCAN, and a calculation can end in one that is up to 0.1 eV per atom above the lowest.", "r²SCAN can give a metal moments that are too large, or that the real one lacks, and can choose the wrong order."], "caution": "The crystal's structure or ground state is in some doubt; see the notes after the results.", "structure": {"cell": {"a": 4.348, "c": 10.078}, "sites": [["Ce", "2a", 0, 0, 0], ["Pd", "4d", 0, 0.5, 0.25], ["Ge", "4e", 0, 0, 0.3775]], "relaxed_in": "r²SCAN", "starting_structure": "a calculated one from the Materials Project"}, "values": {"mean_charges_e": {"Ce": 1.6, "Pd": -0.59, "Ge": -0.21}, "mean_basin_volumes_Å3": {"Ce": 20.9, "Pd": 19.2, "Ge": 18.0}}, "ground_state": {"method": "r²SCAN", "program": "our DFT code", "energy_above_hull_meV_per_atom": 0, "magnetic_order": "antiferromagnetic"}, "notes_on_the_results": {"notes": ["The remaining notes are on the crystal's structure and ground state.", "Learned potentials relaxed some other structures of this formula and put them higher, and DFT didn't calculate them, so one may still be lower."]}, "run_times": {"this_property": ["Our DFT code, r²SCAN single point with Bader charges (10 atoms, 480 k-points, spin-polarised): 61 s on 16 vCPUs (AMD EPYC)."]}}